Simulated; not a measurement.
{"formula": "In2Bi", "space_group": "Cmcm", "property": "optical response and colour of a metal", "method": {"name": "r²SCAN+rVV10", "program": "dft", "known_error": "In our tests on 21 metals, its reflectance near 633 nm missed the measured one by 4 percentage points in the median, but by 19 to 28 in copper, TiN and AuAl₂, and in an earlier test by 38 in VN."}, "notes": ["The spectrum is that of independent particles, without local fields or spin–orbit coupling. The free electrons' damping isn't calculated, but taken as 0.1 eV. The transitions between bands are smeared by 0.1 eV, and their lifetimes, which would smooth peaks and dips, are left out.", "A reflectance is a flat surface's at normal incidence, and the colour is that of its mirror reflection in daylight. They and ε are means over polarisations. The film is free-standing and has that mean ε, and the sunlight is AM1.5G. The sphere is far smaller than the wavelength, and a value for a range is a mean over photon energy. The dip is the lowest clear local minimum from 390 to 750 nm, and its place is only rough.", "The lowest plasmon is taken as the first energy at which ε₁ rises through zero with an ε₂ under 2, or under 5 if that zero is sharp. The strongest peak of energy loss can lie far higher. Over 8 eV ε₁ often grazes zero, so the plasmon can be many eV wide, and another zero could have counted. Its energy hasn't been tested against measurement."], "values": {"unscreened_plasma_energy_of_free_electrons_eV": 7.09, "least_unscreened_plasma_energy_over_polarisations_eV": 6.67, "polarisation_of_plasmon_and_onset": "along c", "lowest_plasmon_eV": 12.16, "interband_onset_eV": null, "reflectance_percent": {"450 nm": 80, "550 nm": 76, "633 nm": 73, "650 nm": 73}, "permittivity_at_633_nm": {"ε1": -18, "ε2": 28}, "dip_in_reflectance": {"wavelength_nm": 630, "reflectance_percent": 73}, "interband_ε2": {"0.5 eV": 83, "0.75 eV": 71, "1 eV": 69, "1.25 eV": 48, "1.5 eV": 33, "2 eV": 28, "3 eV": 10, "5 eV": 3.1}, "plasmonic_quality_−ε1/ε2_at_633_nm": 0.64, "colour_CIELAB": {"L*": 90, "a*": 0, "b*": -3, "C*": 3}, "sunlight_absorbed_by_an_opaque_piece_percent": 21, "daylight_through_a_10_nm_film_percent": 13, "width_of_hyperbolic_range_eV": 0.0, "absorption_of_a_small_sphere_in_water_um2_per_um3": {"400 to 700 nm": 7.4, "700 to 1350 nm": 2.2}, "mean_interband_ε2_from_800_to_2500_nm": 60}, "structure": {"cell": {"a": 5.599, "b": 9.853, "c": 6.188}, "sites": [["In", "4c", 0, 0.0018, 0.25], ["In", "4c", 0, 0.6663, 0.25], ["Bi", "4c", 0, 0.3336, 0.25]], "relaxed_in": "r²SCAN+rVV10", "starting_structure": "a calculated one from the Alexandria database"}, "ground_state": {"method": "r²SCAN+rVV10", "program": "dft", "energy_above_hull_meV_per_atom": 23, "magnetic_order": "none"}, "notes_on_the_results": {"notes": ["The free electrons' plasma energy is 7.09 eV (6.7 along a, 6.8 along b and 7.8 along c). The plasmon is given for light polarised along c, where the crystal conducts best. With the transitions between bands, the lowest plasmon lies at 12.16 eV, where that polarisation's ε₁ rises through zero and ε₂, with the free electrons' part, is 0.40.", "Up to 8 eV, the mean ε₂ of the transitions between bands has local peaks of 3.1 at 5.0 eV and 2.9 at 6.1 eV. For light polarised along c, the ε₂ of the transitions between bands is already over 1 at 0.3 eV, the lowest energy that is looked at, so no onset is given. A clear window, in which it stays under 1 just above the plasmon, is looked for only where the plasmon lies under 5 eV.", "At 633 nm, by axis, ε is −15 + 34i along a, −11 + 28i along b and −27 + 20i along c. Depending on the polarisation, it reflects 70% along a, 67% along b and 81% along c, a contrast of 14 points.", "Between 0.5 and 5 eV, a small sphere of it in water absorbs with its most prominent peak at 4.77 eV, where its cross-section for each volume is 159 μm² per μm³ and ε is −3.7 + 1.9i for the polarisation that absorbs most. The sphere's plasmon needs ε₁ near −3.5 and a small ε₂.", "The remaining notes are on the crystal's structure and ground state.", "The crystal's relaxation began in space group Pnma with 12 atoms in the primitive cell, and ended within 0.03 Å of the higher symmetry of space group Cmcm."]}, "run_times": {"this_property": ["r²SCAN+rVV10 single point with independent-particle optics (6 atoms, 384 k-points, 91 bands, k·p interpolation between the k-points): 97 s on 4 vCPUs (Intel Xeon)."]}}